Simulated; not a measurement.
{"formula": "BaTbAgS3", "space_group": "C2/m", "property": "band gap under pressure", "method": {"name": "r²SCAN+rVV10, from cells of slightly less and more volume with the shape and atoms relaxed, at 0 K", "program": "our DFT code", "known_error": "In our tests of r²SCAN on nine mostly stiff crystals without moments, the gap's dE/d ln V was on average 1.0 eV from the measured one and its dE/dP 7 meV per GPa, though a soft crystal's error per GPa can be many times that; none of those tests used our PAW files with 4f in the core."}, "notes": ["With 4f held in the core, the band edges are those of the other electrons, and the real crystal may have a 4f level between them.", "The remaining notes are on the crystal's structure and ground state.", "A real form can lie above another if it is made at high pressure or temperature. DFT can also misrank two forms, as r²SCAN puts rutile above anatase, and hcp Co above bcc.", "Tb is calculated as trivalent, with its 4f electrons held in the core, so their moment and levels are left out. Its PAW file is pslibrary's, regenerated with an added f projector that was set by agreement with VASP.", "r²SCAN+rVV10 puts Cu's and Ag's filled d levels too high, so such a compound's gap is typically 0.6 to 1.1 eV too narrow, and can close."], "caution": "The crystal's structure or ground state is in some doubt; see the notes after the results.", "values": {"gap_slope_with_pressure_meV_per_GPa": -48.4, "gap_slope_with_log_volume_eV": 3.11, "least_direct_gap_slope_with_log_volume_eV": 3.01, "hydrostatic_bulk_modulus_GPa": 64.2}, "structure": {"cell": {"a": 17.476, "b": 4.049, "c": 8.521, "beta": 102.96}, "sites": [["Ag", "4i", 0.0196, 0, 0.7099], ["Ba", "4i", 0.3649, 0, 0.929], ["Tb", "4i", 0.3364, 0, 0.4178], ["S", "2a", 0, 0, 0], ["S", "2d", 0, 0.5, 0.5], ["S", "4i", 0.1736, 0, 0.368], ["S", "4i", 0.1768, 0, 0.8058]], "relaxed_in": "r²SCAN+rVV10", "starting_structure": "a calculated one from the Materials Project"}, "ground_state": {"method": "r²SCAN+rVV10", "program": "our DFT code", "energy_above_hull_meV_per_atom": 21, "band_gap_eV": 1.18, "magnetic_order_without_4f_moments": "none"}, "notes_on_the_results": {"notes": ["With 2% less and more volume (steps of 0.02 in ln V), and the shape and atoms relaxed, the pressure changes by +1.34 and −1.22 GPa, which is a bulk modulus of 64.2 GPa. Each 1% of volume changes a by 0.36%, b by 0.31% and c by 0.33%, and the angles too.", "The r²SCAN+rVV10 gap changes by −63 meV when squeezed and by +61 meV when stretched, so dE/d ln V is 3.11 eV and dE/dP is −48.4 meV per GPa.", "The least direct gap changes by −61 meV when squeezed and by +59 meV when stretched, so its dE/d ln V is 3.01 eV and its dE/dP is −46.9 meV per GPa.", "The remaining notes are on the crystal's structure and ground state.", "The crystal lies 21 meV per atom above another structure of this formula, one from OQMD in space group Cmcm."]}, "run_times": {"this_property": ["Our DFT code, r²SCAN+rVV10 relaxation in a fixed cell, 7 runs (12 atoms, 162 k-points): from 16 s (3 steps) to 30 s (4 steps) on 16 vCPUs (AMD EPYC), summing to 2.6 min.", "Our DFT code, r²SCAN+rVV10 single point with band energies, 3 runs (12 atoms, 36 k-points, bands at 45 k-points): 6 to 12 s each on 16 vCPUs (AMD EPYC), summing to 26 s.", "Together these used 49 vCPU-minutes."]}}